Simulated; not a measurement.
{"formula": "CuAlGeS4", "space_group": "I-4", "property": "Raman spectrum", "method": {"name": "harmonic modes at Γ, from force constants, Born charges and Raman tensors by perturbation theory in r²SCAN, with Placzek's formula for a powder's areas at 532 nm and 300 K, off resonance", "program": "The DFT code, with our own scripts for the modes, their symmetries and their areas", "known_error": "In our tests on 40 insulators, half of 110 measured Raman lines were met within 1.4%, and nine in ten within 7%; the line of largest area was the one that is measured strongest in 8 of 10 crystals (whose spectra we took from memory), and no efficiency was set against a measured one."}, "notes": ["Strongest means of largest area. Widths aren't calculated, and a narrow line may stand taller.", "Only a few kinds of bond are examined in naming a mode's motion, so it may also stretch others.", "Copper's filled 3d levels lie too high in r²SCAN, which often makes the gap far too narrow, so the electrons' response may be several times too large.", "Stability away from Γ wasn't calculated.", "The remaining notes are on the crystal's structure and ground state.", "r²SCAN puts Cu's and Ag's filled d levels too high, so such a compound's gap is typically 0.6 to 1.1 eV too narrow, and can close."], "caution": "Some of these results are doubtful; see the notes after them.", "structure": {"cell": {"a": 5.338, "c": 10.031}, "sites": [["Cu", "2a", 0, 0, 0], ["Al", "2b", 0, 0, 0.5], ["Ge", "2c", 0, 0.5, 0.25], ["S", "8g", 0.2452, 0.2498, 0.3719]], "relaxed_in": "r²SCAN", "starting_structure": "a calculated one, made by putting other elements into a structure from the Materials Project or the Crystallography Open Database and relaxing it with the learned potential PET-OMat"}, "values": {"lines_allowed_by_symmetry": 13, "strongest_line_cm-1": 316, "strongest_line_percent_of_area": 27, "strongest_line_efficiency_1e-9_per_cm_per_sr": 1900, "total_efficiency_1e-9_per_cm_per_sr": 7200, "lines": [{"frequency_cm-1": 97, "symmetry": "E", "area_percent_of_strongest": 11, "kinetic_energy_and_motion": "Cu 55%, S 30%"}, {"frequency_cm-1": 120, "symmetry": "B", "area_percent_of_strongest": "<1", "kinetic_energy_and_motion": "Cu 65%"}, {"frequency_cm-1": 168, "symmetry": "E", "area_percent_of_strongest": 13, "kinetic_energy_and_motion": "S 51%, Al 26%, Ge 20%"}, {"frequency_cm-1": 194, "symmetry": "B", "area_percent_of_strongest": 6, "kinetic_energy_and_motion": "S 61%, Ge 35%"}, {"frequency_cm-1": 226, "symmetry": "A", "area_percent_of_strongest": 33, "kinetic_energy_and_motion": "S 100%"}, {"frequency_cm-1": 229, "symmetry": "E", "area_percent_of_strongest": 72, "kinetic_energy_and_motion": "S 65%, Cu 20%"}, {"frequency_cm-1": 267, "symmetry": "B", "area_percent_of_strongest": 24, "kinetic_energy_and_motion": "S 60%, Al 24%"}, {"frequency_cm-1": 316, "symmetry": "A", "area_percent_of_strongest": 100, "kinetic_energy_and_motion": "S 100%"}, {"frequency_cm-1": 369, "symmetry": "A", "area_percent_of_strongest": 87, "kinetic_energy_and_motion": "S 100%; stretches Ge–S"}, {"frequency_cm-1": 369, "symmetry": "B", "area_percent_of_strongest": 3, "kinetic_energy_and_motion": "S 74%, Ge 25%; stretches Ge–S"}, {"frequency_cm-1": 384, "symmetry": "E", "area_percent_of_strongest": 9, "kinetic_energy_and_motion": "S 69%, Ge 30%; stretches Ge–S"}, {"frequency_cm-1": 429, "symmetry": "E", "area_percent_of_strongest": 7, "kinetic_energy_and_motion": "Al 59%, S 41%; stretches Al–S"}, {"frequency_cm-1": 436, "symmetry": "B", "area_percent_of_strongest": 3, "kinetic_energy_and_motion": "Al 52%, S 48%; stretches Al–S"}], "optical_modes_by_where_symmetry_allows_them": {"Raman": "3A", "Raman and infrared": "5B + 5E"}, "mean_electronic_permittivity": 6.12}, "ground_state": {"method": "r²SCAN", "program": "dft", "energy_above_hull_meV_per_atom": 0, "magnetic_order": "none"}, "notes_on_the_results": {"notes": ["The line at 369 cm⁻¹ is 87% as strong as the strongest, so a small error could make them change places.", "In the vibration at 316 cm⁻¹, with the largest move of an atom taken as 0.1 Å, the first-order changes of length include +0.04 Å for Ge–S (2.23 Å long), +0.06 Å for Al–S (2.27 Å long) and −0.09 Å for Cu–S (2.30 Å long).", "With a least direct gap of only 2.26 eV in r²SCAN, the Raman strengths are rough, and in our test a gap of 1.2 eV gave ZnO the wrong strongest line. They grow fast as a gap narrows, so any error in the gap shows in them, and a laser of 2.33 eV that is near the real gap, or above it, gives other strengths, by resonance.", "Polar modes are given at their transverse frequencies, with only the Raman area that is scattered within about 15 cm⁻¹ of those. Their longitudinal and oblique waves scatter at other frequencies, up to 468 cm⁻¹, and are left out of the lines, the total and the shares."]}, "run_times": {"this_property": ["r²SCAN DFPT Γ-point phonons, permittivity and Born charges with their ground state (7 atoms, 5×5×5 k-mesh, further k-points of its own for the field's response): 20 s on 16 vCPUs (AMD EPYC).", "r²SCAN DFPT Raman tensors and χ⁽²⁾ with their ground state (7 atoms, 5×5×5 k-mesh, 7×7×7 k-mesh for the density and further k-points of its own for the field's response): 63 s on 16 vCPUs (AMD EPYC).", "Together these used 22 vCPU-minutes."]}}